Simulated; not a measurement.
{"material": "K₀.₅Ag₀.₅TaO₃/K₀.₅Na₀.₅TaO₃ on KTaO₃(001)", "family": "junctions of perovskite oxides", "design": {"substrate": "KTaO3", "face": "001", "first": "K0.5Ag0.5TaO3", "second": "K0.5Na0.5TaO3"}, "junction": "K₀.₅Ag₀.₅TaO₃/K₀.₅Na₀.₅TaO₃ on KTaO₃(001)", "structure": "perovskite", "substrate": "KTaO₃", "face": "(001)", "method": {"program": "dft", "version": "0.2.0 for most permittivities and relaxations of superlattices", "settings": "PAW at 520 eV. Each layer is relaxed in r²SCAN as a strained bulk crystal. Its band edges are those of a dielectric-dependent hybrid, which is PBE0 with its share of exact exchange set once to the inverse of the layer's electronic permittivity in r²SCAN. r²SCAN adds the shifts from a finer k-mesh and from spin–orbit coupling. The potentials at the atoms of an r²SCAN superlattice line up the two layers, whose middles are held while the interfaces relax, and the barriers are the mean of its two interfaces'."}, "check_against_measurements": {"summary": "The barrier for holes was compared with five measured junctions (Schafranek et al., 2011; Treske et al., 2015; Baniecki et al., 2017; Kim et al., 2019; Hoffmann et al., 2026), which are too few for a verdict. Two of the five are photoemission values that their authors think 0.3 and 0.4 eV too small, and two more junctions were left out since laboratories disagree. Its mean error was 0.58 eV in a value, more than the measured values' mean size of 0.34 eV, and 0.43 eV in a change between two junctions, which beats predicting no change (0.73 eV) only through one of the five. Two barriers calculated as 1.1 eV were measured as 0.16 and 0.30 eV, and one calculated as −0.54 eV as 0.15 eV. HSE06, which hadn't been chosen beforehand, did better on the same five, with 0.37 eV in a value and 0.16 eV in a change. The barrier for electrons did worse than predicting no change, with a mean error of 1.2 eV on six junctions, whose values were derived from valence offsets and gaps, or from tunnelling fits that their authors call underestimates (Kim et al., 2017 and 2019; Cho et al., 2021). Alloys and the gaps are unchecked.", "properties": {"barrier for holes": {"bar": "missed, with too few cases, an error in a change of 0.43 eV, against a bar of 0.35 and 0.73 for predicting no change, and an error in a value of 0.58 eV, against a bar of 0.17", "least_change_taken_as_resolved": "0.75 eV"}}, "failed": {"barrier for electrons": "an error in a change of 0.83 eV, against a bar of 0.13 and 0.27 for predicting no change"}}, "warnings": "An alloy is one small ordered cell, the interfaces are undoped, and the atoms don't vibrate. Whether a layer could be grown, or would relax its strain, separate or take another structure, is untested. Each bulk layer keeps a centre of inversion, so a ferroelectric is calculated unpolarised. The superlattice's free planes can polarise. In five junctions with a titanate, barring their moves in the plane changed the r²SCAN line-up by up to 0.05 eV. Relaxed in the DFT code's r²SCAN, eleven alloys' lattice constants lay from 0.1% below to 0.8% above the interpolated ones, so an alloy's strains can be out by that much. Two B cations in equal amounts are in rock-salt order, whose gap may be far from a random alloy's. The layers share an AO plane at one interface and a BO₂ plane at the other, and the barriers are the mean of the two. Those planes leave no charge even where the cations' valences differ, so any electron gas is left out.", "definitions": "The barrier for electrons is the second layer's conduction edge less the first's, and that for holes is the first's valence edge less the second's. Of the four methods, the last is the result, and the only one that the check against measurements speaks of. The substrate only sets the lattice in the plane. Strain is positive under tension, against a lattice that in an alloy is interpolated linearly between calculated ones.", "barriers_from_the_first_layer_into_the_second_eV": {"r²SCAN": {"electrons": -0.021, "holes": 0.134}, "HSE06": {"electrons": -0.023, "holes": 0.121}, "dielectric-dependent hybrid": {"electrons": 0.027, "holes": 0.24}, "that hybrid with spin–orbit coupling": {"electrons": 0.028, "holes": 0.251}}, "calculated_alignment": "between straddling and staggered, as one barrier is under 0.1 eV", "layers": [{"material": "K₀.₅Ag₀.₅TaO₃", "is_an_ordered_model_of_an_alloy": true, "strains_along_the_cell_vectors_in_the_plane_percent": [0.8, 0.8], "principal_strains_in_the_plane_percent": [0.8, 0.8], "strain_along_the_growth_percent": 0.22, "mean_bonds_A": {"Ta–O": 1.991}, "mean_B_O_B_angles_degrees": {"in the plane": 179.9, "across the plane": 179.9}, "electronic_permittivity_r2scan": 5.32, "share_of_exact_exchange": 0.188, "orbitals_of_the_edges_r2scan": {"valence": {"O 2p": 0.832, "Ag 4d": 0.167}, "conduction": {"Ta 5d": 0.98, "Ag 4d": 0.019}}, "gap_eV": {"r²SCAN": 2.556, "HSE06": 3.523, "dielectric-dependent hybrid": 3.732, "that hybrid with spin–orbit coupling": 3.576}, "structure_before_relaxing_A": {"symbols": ["O", "O", "O", "O", "O", "O", "O", "O", "O", "O", "O", "O", "Ta", "Ta", "Ta", "Ta", "K", "Ag", "K", "Ag"], "cell": [[5.643, 0.0, 0.0], [0.0, 5.643, 0.0], [0.0, 0.0, 7.879059]], "positions": [[1.269675, 1.551825, -0.196971], [4.091175, 1.269675, 0.196971], [1.551825, 4.373325, -0.196971], [4.373325, 4.091175, 0.196971], [0.282158, 0.0, 1.969765], [2.539342, 2.8215, 1.969765], [1.269675, 1.551825, 4.1365], [4.091175, 1.269675, 3.742559], [1.551825, 4.373325, 4.1365], [4.373325, 4.091175, 3.742559], [-0.282158, 0.0, 5.909294], [3.103658, 2.8215, 5.909294], [0.0, 0.0, 0.0], [2.8215, 2.8215, 0.0], [0.0, 0.0, 3.939529], [2.8215, 2.8215, 3.939529], [2.8215, 0.0, 1.969765], [0.0, 2.8215, 1.969765], [2.8215, 0.0, 5.909294], [0.0, 2.8215, 5.909294]]}, "structure_after_relaxing_A": {"symbols": ["O", "O", "O", "O", "O", "O", "O", "O", "O", "O", "O", "O", "Ta", "Ta", "Ta", "Ta", "K", "Ag", "K", "Ag"], "cell": [[5.643, 0.0, 0.0], [0.0, 5.643, 0.0], [0.0, 0.0, 7.934415]], "positions": [[1.412624, 1.408872, 7.932573], [4.232985, 1.411479, 0.001089], [1.410015, 4.231521, 7.933325], [4.230376, 4.234128, 0.001841], [0.00142, 0.000384, 1.983604], [2.819032, 2.821219, 1.983604], [1.412624, 1.408872, 3.969049], [4.232985, 1.411479, 3.966118], [1.410015, 4.231521, 3.968297], [4.230376, 4.234128, 3.965366], [5.64158, -0.000384, 5.950811], [2.823968, 2.821781, 5.950811], [-0.0, -0.0, -0.0], [2.8215, 2.8215, -0.0], [-0.0, -0.0, 3.967207], [2.8215, 2.8215, 3.967207], [2.821121, 0.000383, 1.983604], [-0.000274, 2.82103, 1.983604], [2.821879, -0.000383, 5.950811], [0.000274, 2.82197, 5.950811]]}}, {"material": "K₀.₅Na₀.₅TaO₃", "is_an_ordered_model_of_an_alloy": true, "strains_along_the_cell_vectors_in_the_plane_percent": [1.37, 1.37], "principal_strains_in_the_plane_percent": [1.37, 1.37], "strain_along_the_growth_percent": 0.57, "mean_bonds_A": {"Ta–O": 1.99}, "mean_B_O_B_angles_degrees": {"in the plane": 179.0, "across the plane": 180.0}, "electronic_permittivity_r2scan": 4.8, "share_of_exact_exchange": 0.208, "orbitals_of_the_edges_r2scan": {"valence": {"O 2p": 1.0}, "conduction": {"Ta 5d": 0.999}}, "gap_eV": {"r²SCAN": 2.668, "HSE06": 3.621, "dielectric-dependent hybrid": 3.999, "that hybrid with spin–orbit coupling": 3.856}, "structure_before_relaxing_A": {"symbols": ["O", "O", "O", "O", "O", "O", "O", "O", "O", "O", "O", "O", "Ta", "Ta", "Ta", "Ta", "K", "Na", "K", "Na"], "cell": [[5.643, 0.0, 0.0], [0.0, 5.643, 0.0], [0.0, 0.0, 7.809207]], "positions": [[1.269675, 1.551825, -0.195228], [4.091175, 1.269675, 0.195228], [1.551825, 4.373325, -0.195228], [4.373325, 4.091175, 0.195228], [0.282153, 0.0, 1.952302], [2.539347, 2.8215, 1.952302], [1.269675, 1.551825, 4.099832], [4.091175, 1.269675, 3.709375], [1.551825, 4.373325, 4.099832], [4.373325, 4.091175, 3.709375], [-0.282153, 0.0, 5.856906], [3.103653, 2.8215, 5.856906], [0.0, 0.0, 0.0], [2.8215, 2.8215, 0.0], [0.0, 0.0, 3.904604], [2.8215, 2.8215, 3.904604], [2.8215, 0.0, 1.952302], [0.0, 2.8215, 1.952302], [2.8215, 0.0, 5.856906], [0.0, 2.8215, 5.856906]]}, "structure_after_relaxing_A": {"symbols": ["O", "O", "O", "O", "O", "O", "O", "O", "O", "O", "O", "O", "Ta", "Ta", "Ta", "Ta", "K", "Na", "K", "Na"], "cell": [[5.643, 0.0, 0.0], [0.0, 5.643, 0.0], [0.0, 0.0, 7.918185]], "positions": [[1.39896, 1.422523, 7.918268], [4.24446, 1.422943, -6.4e-05], [1.39854, 4.220057, 7.918249], [4.24404, 4.220477, -8.2e-05], [-0.000125, 4.1e-05, 1.979546], [2.82179, 2.821488, 1.979546], [1.39896, 1.422523, 3.95901], [4.24446, 1.422943, 3.959157], [1.39854, 4.220057, 3.959029], [4.24404, 4.220477, 3.959175], [5.643125, -4.1e-05, 5.938639], [2.82121, 2.821512, 5.938639], [-0.0, 0.0, 0.0], [2.8215, 2.8215, 0.0], [-0.0, 0.0, 3.959093], [2.8215, 2.8215, 3.959093], [2.821453, -3.7e-05, 1.979546], [0.000719, 2.821806, 1.979546], [2.821547, 3.7e-05, 5.938639], [-0.000719, 2.821194, 5.938639]]}}], "superlattice": {"thicknesses_A": {"K₀.₅Ag₀.₅TaO₃": 21.8, "K₀.₅Na₀.₅TaO₃": 25.7}, "atoms_held": [1, 3, 6, 8, 11, 14, 17, 20, 23, 26, 29, 31, 34, 36, 39, 42, 45, 48, 51, 53, 56, 59, 63, 66, 70, 73, 76, 79, 82, 85, 89, 92, 95, 98, 102, 105, 108, 111, 115, 118], "structure_before_relaxing_A": {"symbols": ["O", "O", "O", "O", "O", "O", "O", "O", "O", "O", "O", "O", "O", "O", "O", "O", "O", "O", "O", "O", "O", "O", "O", "O", "O", "O", "O", "O", "O", "O", "O", "O", "O", "Ta", "Ta", "Ta", "Ta", "Ta", "Ta", "Ta", "Ta", "Ta", "Ta", "Ta", "K", "K", "K", "Ag", "Ag", "Ag", "K", "K", "Ag", "Ag", "Ag", "O", "O", "O", "O", "O", "O", "O", "O", "O", "O", "O", "O", "O", "O", "O", "O", "O", "O", "O", "O", "O", "O", "O", "O", "O", "O", "O", "O", "O", "O", "O", "O", "O", "O", "O", "O", "O", "O", "O", "Ta", "Ta", "Ta", "Ta", "Ta", "Ta", "Ta", "Ta", "Ta", "Ta", "Ta", "Ta", "Ta", "K", "K", "K", "Na", "Na", "Na", "K", "K", "K", "K", "Na", "Na", "Na"], "cell": [[5.643, 0.0, 0.0], [0.0, 5.643, 0.0], [0.0, 0.0, 47.553742]], "positions": [[1.412624, 1.408872, 47.551901], [1.412624, 1.408872, 7.932573], [1.412624, 1.408872, 15.866988], [4.232985, 1.411479, 7.935504], [4.232985, 1.411479, 15.869919], [1.410015, 4.231521, 47.552653], [1.410015, 4.231521, 7.933325], [1.410015, 4.231521, 15.86774], [4.230376, 4.234128, 7.936256], [4.230376, 4.234128, 15.870671], [0.00142, 0.000384, 1.983604], [0.00142, 0.000384, 9.918019], [0.00142, 0.000384, 17.852434], [2.819032, 2.821219, 1.983604], [2.819032, 2.821219, 9.918019], [2.819032, 2.821219, 17.852434], [1.412624, 1.408872, 3.969049], [1.412624, 1.408872, 11.903464], [1.412624, 1.408872, 19.837879], [4.232985, 1.411479, 3.966118], [4.232985, 1.411479, 11.900533], [4.232985, 1.411479, 19.834948], [1.410015, 4.231521, 3.968297], [1.410015, 4.231521, 11.902712], [1.410015, 4.231521, 19.837127], [4.230376, 4.234128, 3.965366], [4.230376, 4.234128, 11.899781], [4.230376, 4.234128, 19.834196], [5.64158, 5.642616, 5.950811], [5.64158, 5.642616, 13.885226], [2.823968, 2.821781, 5.950811], [2.823968, 2.821781, 13.885226], [2.823968, 2.821781, 21.819641], [-0.0, -0.0, 0.0], [-0.0, -0.0, 7.934415], [-0.0, -0.0, 15.86883], [2.8215, 2.8215, 7.934415], [2.8215, 2.8215, 15.86883], [-0.0, -0.0, 3.967207], [-0.0, -0.0, 11.901622], [-0.0, -0.0, 19.836037], [2.8215, 2.8215, 3.967207], [2.8215, 2.8215, 11.901622], [2.8215, 2.8215, 19.836037], [2.821121, 0.000383, 1.983604], [2.821121, 0.000383, 9.918019], [2.821121, 0.000383, 17.852434], [5.642726, 2.82103, 1.983604], [5.642726, 2.82103, 9.918019], [5.642726, 2.82103, 17.852434], [2.821879, 5.642617, 5.950811], [2.821879, 5.642617, 13.885226], [0.000274, 2.82197, 5.950811], [0.000274, 2.82197, 13.885226], [0.000274, 2.82197, 21.819641], [1.39896, 1.422523, 23.79927], [1.39896, 1.422523, 31.717455], [1.39896, 1.422523, 39.63564], [4.24446, 1.422943, 23.799123], [4.24446, 1.422943, 31.717308], [4.24446, 1.422943, 39.635493], [4.24446, 1.422943, 47.553678], [1.39854, 4.220057, 23.799251], [1.39854, 4.220057, 31.717436], [1.39854, 4.220057, 39.635621], [4.24404, 4.220477, 23.799105], [4.24404, 4.220477, 31.71729], [4.24404, 4.220477, 39.635475], [4.24404, 4.220477, 47.55366], [5.642875, 4.1e-05, 25.778733], [5.642875, 4.1e-05, 33.696918], [5.642875, 4.1e-05, 41.615103], [2.82179, 2.821488, 25.778733], [2.82179, 2.821488, 33.696918], [2.82179, 2.821488, 41.615103], [1.39896, 1.422523, 27.758197], [1.39896, 1.422523, 35.676382], [1.39896, 1.422523, 43.594567], [4.24446, 1.422943, 27.758344], [4.24446, 1.422943, 35.676529], [4.24446, 1.422943, 43.594714], [1.39854, 4.220057, 27.758216], [1.39854, 4.220057, 35.676401], [1.39854, 4.220057, 43.594586], [4.24404, 4.220477, 27.758362], [4.24404, 4.220477, 35.676547], [4.24404, 4.220477, 43.594732], [0.000125, 5.642959, 21.819641], [0.000125, 5.642959, 29.737826], [0.000125, 5.642959, 37.656011], [0.000125, 5.642959, 45.574196], [2.82121, 2.821512, 29.737826], [2.82121, 2.821512, 37.656011], [2.82121, 2.821512, 45.574196], [-0.0, -0.0, 23.799187], [-0.0, -0.0, 31.717372], [-0.0, -0.0, 39.635557], [2.8215, 2.8215, 23.799187], [2.8215, 2.8215, 31.717372], [2.8215, 2.8215, 39.635557], [2.8215, 2.8215, -0.0], [-0.0, -0.0, 27.75828], [-0.0, -0.0, 35.676465], [-0.0, -0.0, 43.59465], [2.8215, 2.8215, 27.75828], [2.8215, 2.8215, 35.676465], [2.8215, 2.8215, 43.59465], [2.821453, 5.642963, 25.778733], [2.821453, 5.642963, 33.696918], [2.821453, 5.642963, 41.615103], [0.000719, 2.821806, 25.778733], [0.000719, 2.821806, 33.696918], [0.000719, 2.821806, 41.615103], [2.821547, 3.7e-05, 21.819641], [2.821547, 3.7e-05, 29.737826], [2.821547, 3.7e-05, 37.656011], [2.821547, 3.7e-05, 45.574196], [5.642281, 2.821194, 29.737826], [5.642281, 2.821194, 37.656011], [5.642281, 2.821194, 45.574196]]}, "structure_after_relaxing_A": {"symbols": ["O", "O", "O", "O", "O", "O", "O", "O", "O", "O", "O", "O", "O", "O", "O", "O", "O", "O", "O", "O", "O", "O", "O", "O", "O", "O", "O", "O", "O", "O", "O", "O", "O", "Ta", "Ta", "Ta", "Ta", "Ta", "Ta", "Ta", "Ta", "Ta", "Ta", "Ta", "K", "K", "K", "Ag", "Ag", "Ag", "K", "K", "Ag", "Ag", "Ag", "O", "O", "O", "O", "O", "O", "O", "O", "O", "O", "O", "O", "O", "O", "O", "O", "O", "O", "O", "O", "O", "O", "O", "O", "O", "O", "O", "O", "O", "O", "O", "O", "O", "O", "O", "O", "O", "O", "O", "Ta", "Ta", "Ta", "Ta", "Ta", "Ta", "Ta", "Ta", "Ta", "Ta", "Ta", "Ta", "Ta", "K", "K", "K", "Na", "Na", "Na", "K", "K", "K", "K", "Na", "Na", "Na"], "cell": [[5.643, 0.0, 0.0], [0.0, 5.643, 0.0], [0.0, 0.0, 47.553742]], "positions": [[1.404983, 1.417246, 47.537021], [1.412624, 1.408872, 7.932573], [1.411918, 1.4097, 15.867404], [4.232985, 1.411479, 7.935504], [4.232117, 1.410257, 15.869485], [1.404991, 4.227094, 47.537326], [1.410015, 4.231521, 7.933325], [1.411369, 4.232508, 15.867815], [4.230376, 4.234128, 7.936256], [4.231602, 4.233016, 15.869902], [0.001372, 0.000801, 1.982812], [0.00142, 0.000384, 9.918019], [0.001035, 0.000108, 17.851848], [2.819281, 2.821649, 1.98281], [2.819032, 2.821219, 9.918019], [2.820093, 2.821083, 17.851847], [1.411461, 1.4099, 3.967496], [1.412624, 1.408872, 11.903464], [1.411814, 1.409242, 19.836787], [4.23127, 1.410322, 3.964988], [4.232985, 1.411479, 11.900533], [4.231568, 1.409868, 19.835344], [1.410905, 4.232956, 3.967038], [1.410015, 4.231521, 11.902712], [1.411206, 4.232506, 19.836528], [4.23074, 4.233617, 3.964508], [4.230376, 4.234128, 11.899781], [4.230996, 4.23306, 19.835173], [5.641337, 5.642589, 5.950622], [5.64158, 5.642616, 13.885226], [2.823472, 2.821941, 5.950626], [2.823968, 2.821781, 13.885226], [2.822294, 2.821168, 21.818514], [-0.00155, 0.000828, -0.001382], [0.0, 0.0, 7.934415], [0.000191, -0.000131, 15.868577], [2.8215, 2.8215, 7.934415], [2.821798, 2.821321, 15.868578], [-0.000236, 0.000192, 3.966381], [0.0, 0.0, 11.901622], [-0.000135, -0.00033, 19.83532], [2.821163, 2.821704, 3.96638], [2.8215, 2.8215, 11.901622], [2.821306, 2.821134, 19.835317], [2.821033, 0.00038, 1.978311], [2.821121, 0.000383, 9.918019], [2.82156, -0.000259, 17.85225], [5.640667, 2.821864, 1.981392], [5.642726, 2.82103, 9.918019], [5.643179, 2.821295, 17.850674], [2.821302, 5.643065, 5.950169], [2.821879, 5.642617, 13.885226], [-0.000156, 2.821693, 5.952312], [0.000274, 2.82197, 13.885226], [-0.000148, 2.8214, 21.820777], [1.404615, 1.416045, 23.815934], [1.39896, 1.422523, 31.717455], [1.396941, 1.424282, 39.635193], [4.237545, 1.415919, 23.816608], [4.24446, 1.422943, 31.717308], [4.242404, 1.421648, 39.635445], [4.238109, 1.417207, 47.539137], [1.404619, 4.225997, 23.815956], [1.39854, 4.220057, 31.717436], [1.399585, 4.221836, 39.635418], [4.237658, 4.226002, 23.816826], [4.24404, 4.220477, 31.71729], [4.245025, 4.21919, 39.635449], [4.238034, 4.2272, 47.539551], [5.643087, -0.000244, 25.780552], [5.642875, 4.1e-05, 33.696918], [5.642723, 0.000535, 41.614834], [2.820885, 2.82113, 25.780549], [2.82179, 2.821488, 33.696918], [2.820363, 2.821904, 41.614839], [1.397684, 1.423551, 27.760151], [1.39896, 1.422523, 35.676382], [1.398982, 1.422551, 43.594284], [4.243743, 1.422175, 27.759913], [4.24446, 1.422943, 35.676529], [4.244642, 1.424575, 43.593416], [1.399054, 4.220485, 27.760075], [1.39854, 4.220057, 35.676401], [1.396916, 4.21985, 43.59427], [4.24512, 4.219112, 27.759843], [4.24404, 4.220477, 35.676547], [4.242563, 4.221974, 43.593129], [-0.000924, 5.642492, 21.818514], [-3.7e-05, 5.64284, 29.738394], [0.000125, 5.642959, 37.656011], [-0.001099, 5.643475, 45.573636], [2.82148, 2.821435, 29.738402], [2.82121, 2.821512, 37.656011], [2.822957, 2.822301, 45.573639], [-0.000507, -0.000477, 23.801978], [0.0, 0.0, 31.717372], [-0.000438, 0.00022, 39.635373], [2.821096, 2.821015, 23.801975], [2.8215, 2.8215, 31.717372], [2.820945, 2.821731, 39.635379], [2.819469, 2.822278, -0.001383], [-8.3e-05, -0.000155, 27.759522], [0.0, 0.0, 35.676465], [-0.000735, 0.000714, 43.594077], [2.821359, 2.821344, 27.759519], [2.8215, 2.8215, 35.676465], [2.82086, 2.822236, 43.594079], [2.821214, 5.642616, 25.785534], [2.821453, 5.642963, 33.696918], [2.820706, 5.64357, 41.614536], [-0.000204, 2.821098, 25.780032], [0.000719, 2.821806, 33.696918], [-0.000251, 2.822109, 41.615073], [2.821151, -0.000439, 21.822823], [2.821503, -5.9e-05, 29.7388], [2.821547, 3.7e-05, 37.656011], [2.821082, 0.00079, 45.568598], [5.642962, 2.821537, 29.735785], [5.642281, 2.821194, 37.656011], [5.640824, 2.822317, 45.576471]]}}, "run_times": ["r²SCAN relaxation of a strained layer in the DFT code, 4 runs (20 atoms): 22 to 46 s each on 16 vCPUs (AMD EPYC, Intel Xeon).", "r²SCAN bands and permittivity of a strained layer in the DFT code, 2 runs (20 atoms): 64 to 123 s each on 16 vCPUs (AMD EPYC, Intel Xeon).", "r²SCAN, HSE06, dielectric-dependent hybrid and spin–orbit levels of a strained layer in the DFT code, 2 runs (20 atoms): 138 to 222 s each on 16 vCPUs (AMD EPYC, Intel Xeon).", "r²SCAN relaxation of the superlattice (120 atoms): 138 s on 16 vCPUs (AMD EPYC)."]}